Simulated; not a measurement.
{"formula": "Pd3Sb", "space_group": "I4/mmm", "property": "electric field gradients and quadrupole couplings", "method": {"name": "r²SCAN", "program": "our DFT code", "known_error": "In our tests on 74 crystals, 83 quadrupole couplings of various elements lay typically 10% from the measured ones, and within 25% four times in five, though small ones can be far off."}, "notes": ["The gradients are for atoms at rest. Vzz is the tensor's principal value of largest size. A coupling is the size of eQVzz/h, for the isotope's tabulated quadrupole moment Q (Stone, IAEA, INDC(NDS)-0833, 2021). A site's number counts its element's sites in the structure's order.", "Spin–orbit coupling is left out, which can move the gradients at and beside Sb. In our tests it moved some heavy elements' by next to nothing, and Bi's in Bi₂Se₃ by over half."], "caution": "Some of these results are doubtful; see the notes after them.", "structure": {"cell": {"a": 3.99, "c": 16.344}, "sites": [["Pd", "4c", 0, 0.5, 0], ["Pd", "4d", 0, 0.5, 0.25], ["Pd", "4e", 0, 0, 0.1198], ["Sb", "4e", 0, 0, 0.3692]], "relaxed_in": "r²SCAN", "starting_structure": "a guess, made by putting other elements into another crystal's structure, and relaxing or resizing it with learned potentials"}, "values": {"sites": {"Pd1": {"Vzz_1e21_V_per_m2": -8.34, "asymmetry": 0.08, "isotope": "105Pd", "quadrupole_coupling_size_MHz": 133, "highest_NQR_line_MHz": 39.9}, "Pd2": {"Vzz_1e21_V_per_m2": 2.98, "asymmetry": 0.0, "isotope": "105Pd", "quadrupole_coupling_size_MHz": 47.5, "highest_NQR_line_MHz": 14.3}, "Pd3": {"Vzz_1e21_V_per_m2": -10.2, "asymmetry": 0.0, "isotope": "105Pd", "quadrupole_coupling_size_MHz": 163, "highest_NQR_line_MHz": 49.0}, "Sb": {"Vzz_1e21_V_per_m2": -2.45, "asymmetry": 0.0, "Vzz_axis": "along c", "isotope": "121Sb", "quadrupole_coupling_size_MHz": 32.2, "highest_NQR_line_MHz": 9.65}}}, "ground_state": {"method": "r²SCAN", "program": "our DFT code", "energy_above_hull_meV_per_atom": 46, "magnetic_order": "none"}, "notes_on_the_results": {"notes": ["By Löwdin's projections, Sb's p orbital along the axis of Vzz holds 1.08 electrons, and the two across it 1.04 each on average. These counts move charge from anions to cations, so they compare only between sites with like neighbours, and to about 0.03 electron. In our tests an imbalance of under 0.2 electron followed the gradient poorly.", "The gradient at Pd1, Pd2 and Pd3 is what is left of large parts that cancel. In our repeats of gradients over 0.3 × 10²¹ V/m² that passed our other checks, our DFT code's and VASP's sizes differed by over a quarter at 3 of 36 sites of Pd and 12 of 55 of Pt.", "At Pd1, Pd2 and Pd3, a coarser mesh of k-points may change the gradient by up to a quarter, or by 0.04 × 10²¹ V/m² where it is small.", "The remaining notes are on the crystal's structure and ground state.", "Another structure of this formula, one built by analogy with a form of Pd₃Bi, in space group Pmma, lies 6 meV per atom below the crystal."]}, "run_times": {"this_property": ["Our DFT code, r²SCAN single point with electric field gradients (8 atoms, 3,087 k-points): 8 s on 16 vCPUs (AMD EPYC).", "Our DFT code, r²SCAN single point with electric field gradients (8 atoms, 1,600 k-points): 39 s on 4 vCPUs (Intel Xeon).", "Our DFT code, r²SCAN single point (8 atoms, 675 k-points): 27 s on 4 vCPUs (Intel Xeon).", "Together these used 6.5 vCPU-minutes."]}}